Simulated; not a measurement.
{"formula": "AgNb2PS10", "space_group": "C2/c", "property": "point defect", "of": {"defect": "S vacancy", "site": ["S", "8f", 0.0656, 0.3709, 0.6262]}, "method": {"name": "r²SCAN+rVV10 supercell at one k-point, searched from several starting structures in PBEsol, corrected for its size, and set against HSE06's band edges", "program": "VASP 6.6.1, with our DFT code for the band edges and the permittivity, and pydefect 0.10.1 for the correction", "known_error": "Seven anion vacancies' levels were 0.6 eV from measured ones on average; formation energies were 0.5 eV off for Schottky and Frenkel pairs, nearly all in halides, and a like calculation of neutral oxygen vacancies was 0.8 eV off."}, "notes": ["Charges from +2 to −4 were calculated, in a supercell of 112 atoms whose images lie 12.7 Å apart. There, at one mean-value k-point, away from Γ, VASP relaxed 17 defect structures with PBEsol, and then, with r²SCAN+rVV10, the best at each charge that the defect held. A relaxation stops, often at its first step in the second functional, once it is predicted to gain under 4 meV more in the first or 8 meV in the second, and that gain is counted. One that runs out of steps may have up to 50 meV left. The size correction (after Kumagai and Oba) uses a static permittivity of 6.0 to 10.8 by axis. Of three sites it is on the one that is lowest at a charge of 0, by 0.00 and 0.02 eV in PBEsol. Its other charges were started only there, and on another site its levels may differ. Of the ten sites that S has, only three were calculated.", "Only the nearest neighbours are listed, so longer bonds may be left out.", "The remaining notes are on the crystal's structure and ground state.", "r²SCAN+rVV10 puts Cu's and Ag's filled d levels too high, so such a compound's gap is typically 0.6 to 1.1 eV too narrow, and can close."], "caution": "Some of these results are doubtful; see the notes after them.", "structure": {"cell": {"a": 24.162, "b": 7.727, "c": 12.95, "beta": 95.42}, "sites": [["Ag", "8f", 0.055, 0.0227, 0.0871], ["Nb", "8f", 0.1375, 0.4348, 0.2127], ["Nb", "8f", 0.1397, 0.4443, 0.5045], ["P", "8f", 0.0966, 0.109, 0.3605], ["S", "8f", 0.0418, 0.0842, 0.8748], ["S", "8f", 0.0626, 0.3836, 0.0646], ["S", "8f", 0.0647, 0.3572, 0.3483], ["S", "8f", 0.0656, 0.3709, 0.6262], ["S", "8f", 0.1364, 0.0913, 0.2268], ["S", "8f", 0.1522, 0.1144, 0.4895], ["S", "8f", 0.156, 0.344, 0.8586], ["S", "8f", 0.2106, 0.3582, 0.0987], ["S", "8f", 0.2105, 0.452, 0.3709], ["S", "8f", 0.2141, 0.3914, 0.6447]], "relaxed_in": "r²SCAN+rVV10", "starting_structure": "a calculated one from the Materials Project"}, "values": {"stable_charges": null, "transition_levels": null, "formation_energy_with_fermi_level_at_valence_band_top_eV": null, "formation_energy_with_fermi_level_in_mid_gap_eV": null}, "ground_state": {"method": "r²SCAN+rVV10", "program": "our DFT code", "energy_above_hull_meV_per_atom": 0, "magnetic_order": "none"}, "notes_on_the_results": {"notes": ["The band edges are HSE06's, by our DFT code, 2.2 eV apart. Aligned by the mean electrostatic potential, HSE06's valence-band top lies 0.38 eV below r²SCAN+rVV10's, and its conduction-band bottom 0.32 eV above r²SCAN+rVV10's, whose gap is 1.54 eV with the supercell's settings. Unless it is said below, a deep level stays put while those edges move, so its depth changes by that edge's shift.", "The defect's levels aren't settled, since at a charge of −4 the whole cell rearranged. Started from the same rearrangement, the perfect supercell falls by 0.12 eV in PBEsol, so at the search's rough settings the crystal itself isn't stable.", "The study goes on without counting those runs of the defect, so none of the numbers below is settled. That leaves no calculated state at a charge of −4, though one there may be stable. It may lie far lower, so any formation energy below may be far too high, and any charge beyond those that were calculated is a guess. As the Fermi level rises through the gap, the defect's charge goes from +1 to 0, then −2. (+1/0) lies 0.33 eV above the valence-band top and 1.91 eV below the conduction-band bottom. (0/−2) lies 1.73 eV above the valence-band top and 0.51 eV below the conduction-band bottom. It takes more than one electron at once, but there the charge −1 lies 0.04 eV higher, so near that a negative U isn't shown.", "At a charge of 0, one Ag atom nearby moves 1.2 Å towards the site, and then has 4 S at 2.58 to 2.70 Å and 1 Nb at 3.10 Å. At a charge of +1, with one unpaired electron and 73% of the atoms' spin on two Nb, one Ag atom nearby moves 1.0 Å towards the site, and then has 4 S at 2.64 to 2.70 Å and 1 Nb at 3.17 Å. At a charge of −2, one Ag atom nearby moves 1.4 Å towards the site, and then has 4 S at 2.52 to 2.90 Å.", "Formation energy, not settled: 0.75 eV with the Fermi level in mid-gap (0.42 eV at the valence-band top and −0.27 eV at the conduction-band bottom), under the conditions of growth that favour the defect most, with a chemical potential, counted from the element at 0 K, of −0.17 eV for S, in equilibrium with solid NbS₃ from the Materials Project and solid Ag₂Nb(S₂)(P₂S₆). Under the conditions that favour it least, it costs 0.17 eV more. Where the energy is below zero, the defect would form until it had moved the Fermi level.", "At a charge of −2 the defect can capture a hole from the valence-band top, which frees 1.70 eV. Its luminescence isn't settled, since its levels aren't, so these numbers are only for information. The atoms then move, by 20.1 amu^½ Å in mass-weighted distance, and give 0.40 eV to phonons, so the emission peaks at 1.30 eV. By the forces that set off that motion, the phonons' mean energy is 23 meV, and so the Huang–Rhys factor is 18. That makes the band 0.22 eV wide at half its height in the cold, and 0.35 eV at 300 K. The two states' parabolas cross 1.1 eV up, which is the classical barrier to capture without light. Any error in HSE06's gap passes into these energies. This capture is at the level (−1/−2), 1.70 eV above the valence-band top and 0.54 eV below the conduction-band bottom. That isn't among the levels above, since the state at a charge of −1 misses being stable by 0.04 eV where it comes nearest. In that state, with one unpaired electron and 52% of the atoms' spin on one Nb, one Ag atom nearby moves 1.7 Å towards the site, and then has 3 S at 2.52 to 2.75 Å and 2 Nb at 2.96 to 2.99 Å, while one other Ag atom moves 1.1 Å towards the site.", "At a charge of −4 at least one starting structure didn't settle, or rearranged the whole cell, and is left out.", "These further numbers aren't settled. A state at a charge of −4 isn't counted, since the whole cell rearranged. If it is counted, then by r²SCAN+rVV10's own states, at +2, +1, 0, −1, −2, −3 and −4, (−2/−4) lies 0.16 eV below the conduction-band bottom. A rearranged cell's energy may include the 0.12 eV that the perfect supercell gains too."]}, "run_times": {"this_property": ["Our DFT code, r²SCAN single point, 2 runs (56 atoms): 13 s (10 k-points) and 27 s (36 k-points) on 16 vCPUs (AMD EPYC).", "Our DFT code, r²SCAN single point with band energies, 2 runs (56 atoms, 10 k-points): 21 s (bands at 7 k-points) and 26 s (bands at 19 k-points) on 16 vCPUs (AMD EPYC).", "Our DFT code, HSE06 single point with band energies (56 atoms, 6 k-points, bands at 2 k-points): 11 min on 32 vCPUs (AMD EPYC).", "Our DFT code, r²SCAN single point with band energies (56 atoms, 16 k-points, bands at 4 k-points): 21 s on 16 vCPUs (AMD EPYC).", "Our DFT code, r²SCAN DFPT Γ-point phonons, permittivity and Born charges with their ground state (56 atoms, 15 k-points, further k-points of its own for the field's response): 9.3 min on 16 vCPUs (AMD EPYC).", "pydefect, finite-size charge corrections, 21 runs: 2 to 4 s each on 4 vCPUs, summing to 58 s.", "Its runs, timed or not, include those on the perfect crystal, and any on an element, but not those behind its hull of competing phases."]}}